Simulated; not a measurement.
{"formula": "Ta2.25Zr0.75AlC2", "space_group": "P6_3/mmc", "property": "random alloy", "of": {"alloy": "(Ta1-xZrx)3AlC2", "x": 0.25}, "method": {"name": "r²SCAN on a special quasirandom cell of 48 atoms, at 0 K and without the entropy of mixing", "program": "The DFT code, and icet 4.0 for the arrangement", "known_error": "We have no test on such alloys, and in our tests on eight alloys of two metals, the mixing energy missed the measured or fitted one by 17 meV per atom on average, and by 48 in Cu–Au."}, "notes": ["Neither end member was found to have moments, and the cell was calculated without spin.", "The distances are means over each shared site's 3 or 6 nearest atoms.", "Zr is spread evenly over 2 kinds of site, though real atoms may prefer one."], "values": {"mixing_energy_meV_per_atom": 5.0, "interaction_parameter_eV_per_shared_site": 0.053, "formation_energy_eV_per_atom": -0.698, "density_g_per_cm3": 10.57, "volume_Å3_per_atom": 13.79, "volume_above_vegards_law_percent": -0.6, "mean_nearest_neighbour_distances_Å": {"Ta–C": 2.21, "Zr–C": 2.28}}, "structure": {"cell": {"a": 3.158, "c": 19.169}, "sites": [[{"Ta": 0.75, "Zr": 0.25}, "2a", 0, 0, 0], [{"Ta": 0.75, "Zr": 0.25}, "4f", "1/3", "2/3", 0.1333], ["Al", "2b", 0, 0, 0.25], ["C", "4f", "1/3", "2/3", 0.5697]], "relaxed_in": "r²SCAN", "starting_structure": "one between the relaxed Ta3AlC2 and Zr3AlC2, both begun in the structure of Ta3AlC2, which is a measured one from the Crystallography Open Database"}, "ground_state": {"method": "r²SCAN", "program": "dft", "energy_above_hull_meV_per_atom": 28}, "notes_on_the_results": {"notes": ["Among measured and predicted phases the hull is of Ta3AlC2 (P6_3/mmc), ZrTaC2 (R-3m), ZrAl2 (P6_3/mmc) and Ta2C (P-3m1), and lies 23 meV per atom below the end members in this structure, from which the mixing energy is taken.", "The mixing energy takes the end members on the cell's own k-points, and would be 5.1 meV per atom with them on their usual meshes. In our tests on small cells of metals, the k-points left errors of up to 4 meV per atom in the mixing energy.", "The structure is the supercell's average, in Ta3AlC2's symmetry, and the atoms lie up to 0.13 Å from its sites. A learned potential took the relaxation's first steps, and DFT finished it.", "The formation energy is relative to bcc Ta, ω-Zr (lower in r²SCAN than its usual form), fcc Al and graphite."]}, "run_times": {"this_property": ["r²SCAN single point, 12 runs (12 atoms): from 5 s (288 k-points, light settings) to 82 s (640 k-points) on 4 vCPUs, summing to 4.7 min.", "r²SCAN single point (48 atoms, 160 k-points): 2.9 min on 16 vCPUs (AMD EPYC).", "r²SCAN relaxation, 2 runs (12 atoms): 14 s (288 k-points, 6 steps) and 41 s (768 k-points, 5 steps) on 4 vCPUs (Intel Xeon).", "r²SCAN relaxation, 2 runs: 9 s (12 atoms, 242 k-points, 4 steps) and 74 s (48 atoms, 70 k-points, 5 steps) on 16 vCPUs (AMD EPYC).", "r²SCAN single point with band energies, 4 runs (12 atoms, 338 k-points): from 12 s (bands at 29 k-points) to 60 s (bands at 153 k-points) on 4 vCPUs, summing to 2.0 min.", "r²SCAN single point with band energies (12 atoms, 288 k-points, bands at 138 k-points): 11 s on 16 vCPUs (AMD EPYC).", "r²SCAN single point with density of states (12 atoms, 200 k-points, 1,600-point k-mesh for the density of states): 25 s on 4 vCPUs (Intel Xeon Platinum 8488C).", "r²SCAN+SOC single point with density of states (12 atoms, 200 k-points, 1,600-point k-mesh for the density of states): 2.8 min on 4 vCPUs (Intel Xeon 6975P-C).", "r²SCAN+SOC single point with band energies (12 atoms, 200 k-points, bands at 10 k-points): 20 s on 4 vCPUs (Intel Xeon 6975P-C).", "The learned potential PET-MAD, first guess at the structure, which DFT may not use (12 atoms): 9 s on 4 vCPUs (AMD EPYC).", "The learned potential PET-MAD, relaxations of the shaken end members, with the choice of their supercell (48 atoms): 35 s on 4 vCPUs (AMD EPYC).", "icet and the learned potential PET-MAD, search for a special quasirandom structure, and its relaxation to start DFT from (48 atoms): 41 s on 4 vCPUs (AMD EPYC).", "Together these used 2.0 vCPU-hours.", "Of these, the runs added for a random alloy's supercell (methods run: r²SCAN, a learned potential) used 1.8 vCPU-hours.", "A calculation may also rest on runs that weren't added for it.", "Its runs, timed or not, include those on its pure end members."]}}